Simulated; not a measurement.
{"material": "amorphous SiO₂/largely crystalline HfO₂ with an oxide layer of 50% Al and 50% Sn", "family": "dipole layers between amorphous silica and largely crystalline hafnia", "design": {"dopant": "Al", "codopant": "Sn", "share": 50}, "added_cations_1e14_per_cm2": {"Al": 3.63, "Sn": 3.63}, "method": "Learned potentials made this structure. NEP89 quenched the two films, and PET-MAD relaxed them, and then, with every mass set to 25 u, melted the middle of the stack at 5000 K, held it at 3200 K for 4.5 ps, cooled it to 1400 K in 9 ps and then to 100 K, and relaxed it. r²SCAN at 500 eV (PAW, Γ point, dipole correction) then relaxed it for up to 12 steps, towards 0.12 eV/Å. Atoms tagged 0 stayed where the potentials put them, and those tagged 2 moved as one body. The undoped stacks' and crystalline oxides' values were calculated beforehand in the DFT code, with the same PAW files. A threshold shift is the vacuum step of a blank, which is the same stack with a layer of HfO₂, less this stack's.", "check_against_measurements": "This method missed its check: for six elements, differences between mean shifts were 0.32 V off, where 0.25 was allowed and predicting no change gives 0.44. That supports a large change's direction, and not its size. The other quantities are unchecked. Measured with Al alone, in other stacks: +40 mV for each 10¹⁴/cm² (Suarez-Segovia et al., IEEE Electron Device Letters), and +0.12 V for 0.56 nm of its oxide (Zheng et al., IEEE Transactions on Electron Devices, 2022). No measured shift was compared for Sn.", "limits": "There is no silicon channel, gate metal or fixed charge, and the layer was put at the interface by hand. The potentials have no explicit long-range electrostatics. PET-MAD's energies favour large dipoles more than r²SCAN's do, so it probably exaggerates differences between layers. The slab's free faces can set its gap. The melt's height is fixed by an assumed volume for each oxide, which the added thickness mostly repeats.", "note": "This is one small glass. Its step scatters from glass to glass by 0.6 to 1.2 V, depending on the layer, so only the mean of many is a prediction. A state's shares are as the DFT code divides it among the atoms, and another division would give other shares.", "zero_of_the_shifts": "The blank only adds HfO₂ to HfO₂, which should shift nothing, yet its vacuum step lies 0.26 ± 0.05 V from that of the stack with no layer, for an unknown cause. So the zero of these shifts is unsure by about that much, and those from the blank were mostly more negative than the measured ones.", "threshold_shift_of_all_cells_V": {"mean": 0.034, "standard_error": 0.079, "cells": 118, "mean_from_the_stack_with_no_layer": 0.298}, "r2SCAN": {"vacuum_step_hafnia_less_silica_eV": -1.703, "slab_gap_eV": 3.542, "highest_filled_state_shares": {"O": 0.76, "Si": 0.01, "Hf": 0.01, "Al": 0.02, "Sn": 0.2}, "lowest_empty_state_shares": {"O": 0.89, "Si": 0.02, "Hf": 0.05, "Al": 0.03, "Sn": 0.01}, "threshold_shift_V": 0.059, "largest_force_left_eV_per_angstrom": 0.884, "dopants": {"Al": {"effective_coordination_number": 4.02, "oxygen_bond_angstrom": 1.815, "share_of_its_oxygens_on_Si": 0.25, "share_of_its_oxygens_on_Hf": 0.75}, "Sn": {"effective_coordination_number": 4.78, "oxygen_bond_angstrom": 2.082, "share_of_its_oxygens_on_Si": 0.45, "share_of_its_oxygens_on_Hf": 0.65}}, "Si_O_Si_bridges": 42, "oxygens_on_one_Si": 12, "O_O_bonds": 1}, "structure_from_the_learned_potentials": {"cell_angstrom": [10.5, 10.5, 29.0], "elements": "O O O O O O Si Si Si O O O Si O Si Si Si Si O O O O O Si O O O Si O O Si O O O Si O O O Si O O Si O O O O O Si Si O Si O O O O O Si O O Si O Si O Si Si Si O O Si O O O O Hf Hf O Hf Hf O O Hf O O O Hf O O O O O O O Hf O Hf O O O O O Hf Hf O O O Hf Hf Hf O Hf O Hf O O O Hf O Hf O O O O O Hf O O O O O Hf O O Hf O Hf O O O Hf O O Hf Hf O O O Al Sn O O Al Sn O O O Al O O O Sn Al O O O O Sn", "tags": "1100110000001101000110000111010110110110110000010000101110000101010101111222211212222121212221212122212221121111211212122121111222121111111122121111111111111111111111", "positions_angstrom": [[9.901, 4.53, 13.242], [3.387, 5.514, 10.707], [2.245, 6.961, 6.044], [9.739, 0.756, 5.257], [1.26, 0.985, 11.191], [6.769, 10.125, 10.4], [4.377, 3.445, 6.825], [8.325, 4.834, 6.605], [2.793, 5.748, 6.972], [3.972, 4.904, 6.193], [1.731, 2.239, 8.895], [9.006, 8.667, 5.585], [2.36, 10.078, 15.193], [4.296, 1.81, 17.816], [6.05, 4.673, 8.833], [6.459, 0.086, 11.964], [5.438, 9.182, 6.661], [8.047, 7.608, 6.382], [8.058, 1.578, 7.028], [2.84, 3.06, 11.123], [4.111, 7.975, 10.48], [2.16, 9.079, 7.794], [0.265, 2.458, 6.834], [9.608, 6.411, 8.616], [4.755, 3.789, 8.385], [6.801, 3.746, 9.923], [0.356, 1.519, 18.134], [0.955, 9.932, 11.43], [3.973, 8.956, 5.986], [8.007, 3.29, 12.086], [6.451, 1.424, 6.905], [6.039, 1.656, 11.679], [2.914, 4.749, 13.122], [10.213, 9.863, 7.464], [9.578, 3.097, 12.469], [0.128, 3.224, 11.139], [1.187, 9.284, 5.387], [5.633, 6.103, 9.43], [2.935, 4.54, 14.778], [9.506, 5.06, 7.718], [9.502, 6.053, 10.182], [3.648, 4.309, 11.776], [5.422, 9.258, 8.304], [1.712, 4.614, 7.444], [3.032, 2.526, 6.711], [6.487, 8.022, 6.255], [5.645, 2.652, 6.193], [4.102, 6.574, 9.725], [9.346, 2.083, 6.168], [3.34, 6.514, 8.284], [2.411, 8.58, 6.258], [6.914, 4.845, 7.452], [5.118, 9.679, 12.328], [8.411, 7.38, 7.991], [0.565, 9.361, 9.949], [0.749, 9.781, 14.957], [1.48, 2.415, 10.547], [0.404, 7.352, 8.387], [8.251, 6.157, 5.668], [1.647, 2.975, 7.466], [6.047, 0.08, 6.102], [3.922, 9.391, 11.263], [5.942, 1.275, 8.438], [6.528, 3.172, 11.434], [10.173, 9.781, 5.843], [5.587, 10.476, 9.344], [8.738, 3.546, 5.684], [4.152, 0.054, 10.12], [0.667, 8.96, 8.408], [5.248, 4.053, 11.965], [2.422, 9.322, 11.869], [2.735, 8.524, 15.637], [9.985, 7.19, 17.725], [2.076, 4.469, 22.211], [9.073, 4.463, 22.217], [0.324, 0.327, 21.919], [0.329, 7.052, 23.312], [7.394, 8.016, 19.584], [3.565, 3.11, 15.075], [7.327, 5.578, 21.932], [9.176, 0.347, 18.151], [7.327, 0.329, 21.926], [5.578, 5.908, 23.743], [0.308, 3.049, 21.728], [3.825, 1.799, 23.312], [9.098, 6.875, 19.986], [2.074, 0.659, 23.729], [8.47, 9.193, 15.396], [5.573, 3.097, 23.696], [2.038, 6.9, 19.559], [2.084, 8.352, 23.675], [3.843, 8.301, 21.724], [0.32, 1.8, 23.311], [7.303, 9.341, 17.94], [3.834, 7.054, 23.311], [5.688, 0.031, 16.347], [9.08, 8.35, 23.689], [7.166, 3.998, 17.98], [2.08, 5.912, 23.735], [2.068, 3.099, 23.678], [5.58, 9.714, 22.207], [0.237, 8.048, 19.547], [9.076, 0.654, 23.737], [3.829, 0.329, 21.917], [5.584, 8.35, 23.687], [7.32, 2.779, 19.662], [5.603, 0.234, 18.435], [5.579, 4.463, 22.22], [1.869, 6.537, 17.002], [3.869, 2.95, 19.543], [2.09, 4.196, 20.128], [5.551, 5.557, 18.464], [5.571, 0.654, 23.735], [2.224, 1.74, 19.75], [5.571, 6.892, 19.968], [7.323, 1.8, 23.319], [9.07, 1.672, 19.774], [9.075, 9.713, 22.21], [4.318, 7.078, 17.845], [9.082, 5.907, 23.741], [3.833, 3.05, 21.73], [7.329, 6.525, 18.119], [3.831, 5.576, 21.927], [2.026, 0.256, 18.407], [9.057, 4.466, 16.194], [5.606, 4.222, 20.069], [6.228, 2.52, 15.354], [9.067, 3.097, 23.695], [7.321, 3.047, 21.734], [2.078, 9.718, 22.204], [3.816, 9.685, 18.369], [0.326, 5.575, 21.926], [3.804, 8.078, 19.581], [7.594, 10.464, 13.049], [0.372, 2.936, 19.606], [8.991, 4.183, 19.975], [0.428, 9.452, 17.935], [3.828, 5.754, 15.333], [0.663, 7.816, 16.161], [3.688, 4.553, 18.259], [0.323, 8.3, 21.726], [7.332, 7.054, 23.318], [7.802, 2.747, 16.361], [7.333, 8.298, 21.729], [9.016, 1.161, 16.17], [1.973, 9.41, 20.087], [10.302, 4.98, 14.973], [4.451, 1.525, 15.677], [5.696, 9.414, 20.072], [1.4, 4.438, 15.23], [6.821, 9.112, 16.071], [9.352, 10.448, 14.103], [10.286, 9.607, 12.459], [2.452, 0.57, 16.486], [5.685, 7.883, 15.722], [2.063, 5.446, 18.417], [9.09, 9.461, 19.929], [7.336, 1.475, 18.023], [3.471, 0.316, 14.293], [0.207, 6.113, 11.862], [4.065, 7.315, 16.047], [9.798, 1.846, 13.444], [10.363, 6.719, 14.798], [5.59, 1.671, 19.946], [0.437, 4.544, 18.324], [9.064, 5.449, 18.21]]}, "structure_after_r2SCAN": {"cell_angstrom": [10.5, 10.5, 29.0], "elements": "O O O O O O Si Si Si O O O Si O Si Si Si Si O O O O O Si O O O Si O O Si O O O Si O O O Si O O Si O O O O O Si Si O Si O O O O O Si O O Si O Si O Si Si Si O O Si O O O O Hf Hf O Hf Hf O O Hf O O O Hf O O O O O O O Hf O Hf O O O O O Hf Hf O O O Hf Hf Hf O Hf O Hf O O O Hf O Hf O O O O O Hf O O O O O Hf O O Hf O Hf O O O Hf O O Hf Hf O O O Al Sn O O Al Sn O O O Al O O O Sn Al O O O O Sn", "tags": "1100110000001101000110000111010110110110110000010000101110000101010101111222211212222121212221212122212221121111211212122121111222121111111122121111111111111111111111", "positions_angstrom": [[10.055, 4.791, 12.889], [3.365, 5.542, 10.604], [2.245, 6.961, 6.044], [9.739, 0.756, 5.257], [1.27, 1.075, 11.209], [6.786, 10.17, 10.449], [4.377, 3.445, 6.825], [8.325, 4.834, 6.605], [2.793, 5.748, 6.972], [3.972, 4.904, 6.193], [1.731, 2.239, 8.895], [9.006, 8.667, 5.585], [2.592, 10.548, 14.71], [4.625, 2.162, 17.299], [6.05, 4.673, 8.833], [6.462, 0.098, 12.018], [5.438, 9.182, 6.661], [8.047, 7.608, 6.382], [8.058, 1.578, 7.028], [2.707, 3.175, 11.213], [4.105, 8.001, 10.48], [2.16, 9.079, 7.794], [0.265, 2.458, 6.834], [9.608, 6.411, 8.616], [4.755, 3.789, 8.385], [6.78, 3.702, 9.897], [0.574, 1.821, 17.609], [0.985, 10.02, 11.37], [3.973, 8.956, 5.986], [7.983, 3.575, 12.046], [6.451, 1.424, 6.905], [6.17, 1.7, 11.805], [3.034, 5.086, 13.024], [10.213, 9.863, 7.464], [9.582, 3.374, 12.18], [0.031, 3.281, 10.831], [1.187, 9.284, 5.387], [5.652, 6.106, 9.449], [2.897, 4.772, 14.597], [9.506, 5.06, 7.718], [9.457, 6.097, 10.186], [3.629, 4.4, 11.692], [5.422, 9.258, 8.304], [1.712, 4.614, 7.444], [3.032, 2.526, 6.711], [6.487, 8.022, 6.255], [5.645, 2.652, 6.193], [4.126, 6.614, 9.682], [9.346, 2.083, 6.168], [3.34, 6.514, 8.284], [2.411, 8.58, 6.258], [6.914, 4.845, 7.452], [5.125, 9.677, 12.333], [8.411, 7.38, 7.991], [0.605, 9.401, 9.934], [0.984, 10.266, 14.513], [1.439, 2.481, 10.489], [0.404, 7.352, 8.387], [8.251, 6.157, 5.668], [1.647, 2.975, 7.466], [6.047, 0.08, 6.102], [3.936, 9.421, 11.243], [5.942, 1.275, 8.438], [6.524, 3.232, 11.431], [10.173, 9.781, 5.843], [5.62, 10.476, 9.337], [8.738, 3.546, 5.684], [4.189, 0.094, 10.13], [0.667, 8.96, 8.408], [5.194, 4.053, 11.917], [2.434, 9.415, 11.876], [2.938, 8.974, 15.163], [10.526, 7.386, 17.176], [2.341, 4.814, 21.67], [9.338, 4.808, 21.676], [0.589, 0.673, 21.378], [0.594, 7.398, 22.771], [7.634, 8.344, 19.059], [3.974, 3.722, 15.025], [7.592, 5.923, 21.391], [9.399, 0.664, 17.692], [7.592, 0.674, 21.385], [5.844, 6.254, 23.202], [0.574, 3.394, 21.187], [4.09, 2.145, 22.771], [9.4, 7.222, 19.38], [2.339, 1.005, 23.188], [9.022, 9.26, 15.205], [5.838, 3.442, 23.155], [2.312, 7.255, 18.906], [2.349, 8.698, 23.134], [4.108, 8.647, 21.182], [0.585, 2.146, 22.77], [7.526, 9.64, 17.402], [4.099, 7.4, 22.77], [5.932, 0.324, 15.805], [9.345, 8.695, 23.148], [7.192, 4.252, 17.406], [2.345, 6.258, 23.194], [2.333, 3.444, 23.137], [5.844, 10.059, 21.666], [0.544, 8.408, 19.033], [9.341, 1.0, 23.196], [4.094, 0.674, 21.376], [5.849, 8.696, 23.146], [7.53, 3.115, 19.135], [5.867, 0.553, 17.899], [5.844, 4.809, 21.678], [2.16, 6.721, 16.265], [4.158, 3.273, 19.027], [2.362, 4.549, 19.58], [5.827, 5.869, 17.933], [5.836, 0.999, 23.193], [2.481, 2.095, 19.2], [5.847, 7.228, 19.419], [7.588, 2.146, 22.778], [9.311, 2.016, 19.268], [9.34, 10.059, 21.668], [4.592, 7.456, 17.297], [9.347, 6.252, 23.2], [4.098, 3.395, 21.189], [7.634, 6.831, 17.577], [4.096, 5.922, 21.386], [2.259, 0.593, 17.902], [9.205, 4.781, 15.794], [5.864, 4.565, 19.546], [6.481, 2.798, 14.728], [9.332, 3.443, 23.153], [7.586, 3.392, 21.192], [2.342, 10.064, 21.662], [4.061, 10.025, 17.82], [0.591, 5.92, 21.385], [4.1, 8.442, 19.053], [7.508, 10.406, 13.246], [0.611, 3.231, 19.077], [9.209, 4.519, 19.382], [0.683, 9.767, 17.396], [3.268, 6.347, 15.264], [0.7, 8.331, 15.515], [3.967, 4.914, 17.741], [0.588, 8.645, 21.185], [7.597, 7.4, 22.777], [7.966, 3.044, 15.85], [7.598, 8.644, 21.187], [9.141, 1.374, 15.656], [2.236, 9.74, 19.542], [10.44, 5.223, 14.581], [4.708, 1.916, 15.213], [5.946, 9.735, 19.516], [1.41, 4.425, 15.005], [7.132, 9.413, 15.482], [9.46, 10.798, 13.881], [10.238, 9.734, 12.332], [2.724, 1.005, 16.013], [5.965, 8.17, 15.121], [2.336, 5.671, 18.046], [9.347, 9.79, 19.373], [7.593, 1.79, 17.518], [3.648, 0.856, 13.791], [0.316, 6.481, 11.622], [4.335, 7.917, 15.604], [9.813, 2.139, 13.172], [10.653, 6.944, 14.304], [5.837, 1.985, 19.439], [0.717, 4.85, 17.809], [9.368, 5.791, 17.734]]}, "run_times": ["melt and quench of 2 cells with the learned potential PET-MAD, 64 runs (166 atoms): 2,218 to 4,771 s each on 4 vCPUs (AMD EPYC, Intel Xeon).", "r²SCAN relaxation, 128 runs (166 atoms): 93 to 1,556 s each on 16 vCPUs (AMD EPYC, Intel Xeon).", "HSE06 single point, 4 runs (166 atoms): 420 to 564 s each on 16 vCPUs (AMD EPYC)."]}